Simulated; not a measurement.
{"formula": "LaAl3(BO3)4", "space_group": "R32", "property": "electronic permittivity and Born charges", "method": {"name": "HSE06 perturbation theory, with the ions held, on the structure from r²SCAN", "program": "dft", "known_error": "In our tests of HSE06 on 19 crystals without moments, the electronic permittivity was typically 2% from the measured one, and at worst 35% too low."}, "notes": ["The indices and the reflectance, at normal incidence, hold well below the gap and above the vibrations, and the polarisability is by Clausius and Mossotti's relation. A single permittivity is a mean over directions, and the single index and the reflectance follow from the mean electronic permittivity. The principal indices are listed lowest first, and the birefringence is their spread.", "Tensors have x along a and y in the plane of a and b, and a Born tensor is that of the atom at its site's listed position, with a row for each direction of the field. An element's sites are numbered in the structure's order.", "The structure's stability wasn't tested in HSE06.", "The remaining notes are on the crystal's structure and ground state.", "The gap in r²SCAN is typically 20 to 30% too narrow, by our tests."], "structure": {"cell": {"a": 9.366, "c": 7.357}, "sites": [["La", "3a", 0, 0, 0], ["Al", "9d", 0.5567, 0, 0], ["B", "3b", 0, 0, 0.5], ["B", "9e", 0.4402, 0, 0.5], ["O", "9e", 0.589, 0, 0.5], ["O", "9e", 0.8514, 0, 0.5], ["O", "18f", 0.0345, 0.2225, 0.195]], "relaxed_in": "r²SCAN", "starting_structure": "a calculated one from the Alexandria database"}, "values": {"electronic_permittivity": 3.08, "refractive_index": 1.75, "principal_refractive_indices": [1.703, 1.78, 1.78], "birefringence": 0.076, "reflectance_below_the_gap": 0.075, "electronic_polarisability_Å3_per_formula_unit": 18.2, "electronic_permittivity_tensor": [[3.17, 0, 0], [0, 3.17, 0], [0, 0, 2.9]], "born_charges_e": [{"site": "La", "mean": 4.08, "tensor": [[4.14, 0, 0], [0, 4.14, 0], [0, 0, 3.97]]}, {"site": "Al", "mean": 3.25, "tensor": [[3.24, 0, 0], [0, 3.3, 0.07], [0, 0.09, 3.22]]}, {"site": "B1", "mean": 2.28, "tensor": [[2.88, 0, 0], [0, 2.88, 0], [0, 0, 1.07]]}, {"site": "B2", "mean": 2.22, "tensor": [[2.52, 0, 0], [0, 3.01, 0.26], [0, 0, 1.12]]}, {"site": "O1", "mean": -1.87, "tensor": [[-2.51, 0, 0], [0, -1.66, -0.11], [0, -0.04, -1.43]]}, {"site": "O2", "mean": -1.84, "tensor": [[-2.64, 0, 0], [0, -1.41, -0.26], [0, -0.2, -1.46]]}, {"site": "O3", "mean": -1.94, "tensor": [[-2.55, 0.11, -0.12], [0.11, -1.71, -0.43], [-0.1, -0.42, -1.57]]}]}, "ground_state": {"method": "r²SCAN", "program": "dft", "energy_above_hull_meV_per_atom": 0, "magnetic_order": "none"}, "run_times": {"this_property": ["HSE06 single point (20 atoms, 3×3×3 k-mesh): 13 s on 16 vCPUs (AMD EPYC).", "HSE06 DFPT permittivity and Born charges with their ground state (20 atoms, 3×3×3 k-mesh, further k-points of its own for the field's response): 38 s on 16 vCPUs (AMD EPYC).", "Together these used 14 vCPU-minutes."]}}